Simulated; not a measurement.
{"formula": "Cs2RuBr6", "space_group": "Fm-3m", "property": "Mössbauer parameters", "of": {"nucleus": "99Ru"}, "method": {"name": "r²SCAN+rVV10", "program": "dft", "known_error": "In our tests its isomer shifts missed 11 measured ones by 0.06 mm/s on average, of a range of 1.9."}, "notes": ["The parameters are for atoms at rest. Velocities are for the γ ray of 89.4 keV. The coupling is eQVzz, for the excited level's tabulated quadrupole moment Q of +231 mb (Stone, IAEA, INDC(NDS)-0833, 2021).", "The hyperfine field rests on the calculated magnetic order, leaves out its orbital and dipolar parts, which can be as large, and isn't given as a value. In our tests on two oxides, with parallel spins, it was 0.9 and 2.9 times the measured one.", "The isomer shift is against Ru metal, from the density at the nucleus by a straight line that is fitted to the measured shifts of 11 sites. Four of those are complex ions, which we calculated in salts of our own choice. We haven't compared this nucleus's calculated couplings with measured ones.", "The gradients are those of the magnetic state, whose order, uneven filling of the orbitals or slight distortion can give a site a gradient or an asymmetry that the structure's symmetry forbids.", "The gradient at Ru depends on how its open d shell is filled, which spin–orbit coupling, left out here, can change. In our tests on four salts of Fe with nearly degenerate d orbitals, the splittings were mostly 1.6 to 3 times too large.", "The remaining notes are on the crystal's structure and ground state.", "Without a U, the gap in r²SCAN+rVV10 of a compound with moments on an open d shell can be several times too narrow.", "r²SCAN+rVV10 can choose the wrong magnetic order, or give one to a crystal that really has none."], "caution": "The crystal's structure or ground state is in some doubt; see the notes after the results.", "structure": {"cell": {"a": 10.572}, "sites": [["Cs", "8c", 0.25, 0.25, 0.25], ["Ru", "4a", 0, 0, 0], ["Br", "24e", 0.2365, 0, 0]], "relaxed_in": "r²SCAN+rVV10", "starting_structure": "a calculated one, made by putting other elements into a structure from the Materials Project or the Crystallography Open Database and relaxing it with the learned potential PET-OMat"}, "values": {"sites": {"Ru": {"isomer_shift_mm_per_s": -0.47, "quadrupole_coupling_mm_per_s": 1.6, "Vzz_1e21_V_per_m2": 20.6, "asymmetry": 0.01, "Vzz_axis": "along ⟨110⟩", "contact_hyperfine_field_T": null}}}, "ground_state": {"method": "r²SCAN+rVV10", "program": "dft", "energy_above_hull_meV_per_atom": 0, "magnetic_order": "antiferromagnetic"}, "notes_on_the_results": {"notes": ["At Ru the calculation gives a contact hyperfine field of size 31.7 T.", "By Löwdin's projections, Ru's d orbitals hold 6.69 electrons, and dxy + dx²−y² − (dxz + dyz)/2 − dz² is +0.60, with z along the axis of Vzz. These counts move charge from anions to cations, so they compare only between sites with like neighbours, and to about 0.03 electron. A positive imbalance makes Vzz more positive, but uneven p orbitals, which aren't counted, often outweigh it.", "The structure's symmetry would allow no gradient at Ru, but the magnetic order, or a distortion too slight to be shown, breaks that symmetry.", "The remaining notes are on the crystal's structure and ground state.", "A distortion to a lower symmetry strains the crystal by up to 1.3% and shifts atoms by up to 0.02 Å, which is averaged out in the structure that is given.", "The ground state leaves out spin–orbit coupling, which is strong on Ru, and can change or remove the moments, and with them the order and any gap."]}, "run_times": {"this_property": ["r²SCAN+rVV10 single point with electric field gradients (18 atoms, 64 k-points, spin-polarised): 47 s on 16 vCPUs (AMD EPYC).", "r²SCAN+rVV10 single point (18 atoms, 64 k-points, spin-polarised): 49 s on 16 vCPUs (AMD EPYC).", "Together these used 26 vCPU-minutes."]}}